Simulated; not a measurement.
{"formula": "Sr3IBr5", "space_group": "Cmmm", "property": "Bader charges", "method": {"name": "r²SCAN+rVV10, with Bader's analysis of the density", "program": "our DFT code", "known_error": "In our tests on over 100 crystals, our DFT code's and VASP's mean charges of an element differed by 0.01 e in the median, and by about 0.3 e at most, in perchlorates, where our DFT code's match a calculation with all the electrons."}, "notes": ["A Bader charge is not an oxidation state: in a salt it's usually smaller, and in an alloy it also counts how the atoms share the space.", "Our own script averages the atoms' charges, and gives any maximum of the density on a bond between two like atoms of a non-metal or metalloid to those atoms.", "The values leave out spin–orbit coupling.", "The remaining notes are on the crystal's structure and ground state.", "The gap of a halide in r²SCAN+rVV10 is typically 25 to 35% too narrow, by our tests.", "With spin–orbit coupling a gap in r²SCAN+rVV10 is usually too narrow, so it needn't be nearer the real one than the gap without."], "values": {"mean_charges_e": {"Sr": 1.6, "I": -0.77, "Br": -0.81}, "mean_basin_volumes_Å3": {"Sr": 19.9, "I": 58.0, "Br": 46.4}}, "structure": {"cell": {"a": 9.908, "b": 30.892, "c": 4.689}, "sites": [["Sr", "2a", 0, 0, 0], ["Sr", "2c", 0.5, 0, 0.5], ["Sr", "4i", 0, 0.3375, 0], ["Sr", "4j", 0, 0.1773, 0.5], ["I", "4i", 0, 0.1044, 0], ["Br", "4h", 0.1962, 0, 0.5], ["Br", "4i", 0, 0.2388, 0], ["Br", "4i", 0, 0.4359, 0], ["Br", "8q", 0.1953, 0.3315, 0.5]], "relaxed_in": "r²SCAN+rVV10", "starting_structure": "a calculated one from the Alexandria database"}, "ground_state": {"method": "r²SCAN+rVV10", "program": "our DFT code", "energy_above_hull_meV_per_atom": 70, "magnetic_order": "none"}, "notes_on_the_results": {"notes": ["The basins leave out 3% of the cell, where the density is under 0.001 electrons per bohr³."]}, "run_times": {"this_property": ["Our DFT code, r²SCAN+rVV10 single point with Bader charges (18 atoms, 56 k-points): 9 s on 16 vCPUs (AMD EPYC)."]}}